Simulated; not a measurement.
{"formula": "La2MgAg3In4", "space_group": "P-4m2", "property": "plasma frequency and Fermi velocity", "method": {"name": "r²SCAN", "program": "The DFT code and BoltzTraP2 26.3.1", "known_error": "In our tests on 28 metals, its plasma frequencies missed the measured ones by 13% in the median and were mostly too high, most of all in the magnets Fe and FeSn, at 1.7 and 2.6 times the measured."}, "notes": ["BoltzTraP2 interpolated the bands from 550 irreducible k-points. The sums over the Fermi surface are at 300 K, without spin–orbit coupling. The plasma frequency is Drude's, unscreened. All electrons are taken to have one mean free path λ, which isn't calculated. Correlations that make electrons heavier are left out."], "values": {"plasma_frequency_eV": 4.35, "rms_fermi_velocity_1e5_m_per_s": 5.55, "resistivity_times_mean_free_path_1e-16_ohm_m2": 15.8, "lowest_plasma_frequency_eV": 3.47, "highest_plasma_frequency_eV": 4.72, "resistivity_times_mean_free_path_along_best_axis_1e-16_ohm_m2": 13.6, "resistivity_times_mean_free_path_along_worst_axis_1e-16_ohm_m2": 22.9}, "structure": {"cell": {"a": 4.555, "c": 11.977}, "sites": [["La", "2g", 0, 0.5, 0.2543], ["Mg", "1a", 0, 0, 0], ["Ag", "1b", 0.5, 0.5, 0], ["Ag", "2g", 0, 0.5, 0.636], ["In", "1c", 0.5, 0.5, 0.5], ["In", "1d", 0, 0, 0.5], ["In", "2g", 0, 0.5, 0.8591]], "relaxed_in": "r²SCAN", "starting_structure": "a calculated one from the Alexandria database"}, "ground_state": {"method": "r²SCAN", "program": "dft", "energy_above_hull_meV_per_atom": 46, "magnetic_order": "none"}, "notes_on_the_results": {"notes": ["The plasma frequency is 4.72 eV in the ab plane and 3.47 along c, with a root mean square of 4.35. On their own k-mesh, these sums have 0.58 states per eV and atom at the Fermi level.", "The resistivity times λ is 13.6 × 10⁻¹⁶ Ω m² in the ab plane and 22.9 along c, with a harmonic mean of 15.8."]}, "run_times": {"this_property": ["r²SCAN single point with band energies (10 atoms, 196 k-points, bands at 40 k-points): 28 s on 4 vCPUs (AMD EPYC).", "r²SCAN single point with band energies, 6 runs (10 atoms, 196 k-points): from 12 s (bands at 93 k-points) to 45 s (bands at 320 k-points) on 16 vCPUs (AMD EPYC), summing to 3.0 min.", "BoltzTraP2, band interpolation and Boltzmann transport, 4 runs (10 atoms, 7 bands): from 4 s (40 irreducible k-points) to 7 s (550 irreducible k-points) on 4 vCPUs (AMD EPYC), summing to 19 s.", "Together these used 51 vCPU-minutes."]}}